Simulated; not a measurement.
{"formula": "Bi12TiO20", "space_group": "I23", "property": "point defect", "of": {"defect": "Cl on O's site", "site": ["O", "8c", 0.1932, 0.1932, 0.1932]}, "method": {"name": "HSE06 supercell at one k-point, with the atoms held where r²SCAN left them after a search in PBEsol, and corrected for its size", "program": "VASP 6.6.1, with our DFT code for the band gap and the permittivities, and pydefect 0.10.1 for the correction", "known_error": "Twenty donors' levels were 0.13 eV from measured ones on average, but the eight deeper than 0.1 eV were 0.3 off and the worst 1.2."}, "notes": ["Charges from +1 to −1 were calculated, in a supercell of 66 atoms whose images lie 10.2 Å apart. There, at one mean-value k-point, away from Γ, VASP relaxed twelve defect structures with PBEsol, and then, with r²SCAN, the best at each charge that the defect held. A relaxation stops, often at its first step in the second functional, once it is predicted to gain under 4 meV more in the first or 8 meV in the second, and that gain is counted. One that runs out of steps may have up to 50 meV left. The size correction (after Kumagai and Oba) uses a static permittivity of 42. Of three sites it is on the one that is lowest at a charge of +1, by 0.05 and 0.40 eV in PBEsol. Its other charges were started only there, and on another site its levels may differ.", "Only the nearest neighbours are listed, so longer bonds may be left out.", "The remaining notes are on the crystal's structure and ground state.", "With spin–orbit coupling a gap in r²SCAN is usually too narrow, so it needn't be nearer the real one than the gap without."], "caution": "The crystal's structure or ground state is in some doubt; see the notes after the results.", "values": {"host_band_gap_eV": 3.53, "stable_charges": [1, -1], "further_charges_may_be_stable": true, "transition_levels": [{"charges": "+1/-1", "above_valence_band_eV": 3.43, "below_conduction_band_eV": 0.1}]}, "structure": {"cell": {"a": 10.216}, "sites": [["Bi", "24f", 0.0159, 0.1769, 0.3189], ["Ti", "2a", 0, 0, 0], ["O", "8c", 0.1932, 0.1932, 0.1932], ["O", "8c", 0.3967, 0.3967, 0.3967], ["O", "24f", 0.0125, 0.3667, 0.7479]], "relaxed_in": "r²SCAN", "starting_structure": "a calculated one from the Materials Project"}, "ground_state": {"method": "r²SCAN", "program": "our DFT code", "energy_above_hull_meV_per_atom": 0, "magnetic_order": "none"}, "notes_on_the_results": {"notes": ["VASP then ran HSE06 on three of the defect's structures and on the perfect cell, with the atoms held. Those are the states that were stable in r²SCAN or might become so, and the hybrid hasn't tested any other charge. The valence-band top is the perfect cell's highest level, moved by r²SCAN's step from its k-point to the true top, and the gap of 3.5 eV is HSE06's by our DFT code. These values leave out spin–orbit coupling, which narrows the ground state's gap by 0.29 eV.", "As the Fermi level rises through the gap, the defect's charge goes from +1 to −1. (+1/−1) lies 3.43 eV above the valence-band top and 0.10 eV below the conduction-band bottom. It takes more than one electron at once, but there the charge 0 lies 0.09 eV higher by a hydrogen-like estimate, so near that a negative U isn't shown.", "Counting from the valence-band top, the study from r²SCAN's energies, in the same gap, has (+1/−1) at 3.36 eV.", "At a charge of +1, it has 6 Bi at 2.79 to 3.26 Å and 7 O at 2.97 to 3.27 Å, where O had 3 Bi at 2.23 Å and 6 O at 2.81 to 3.12 Å, and lies 0.3 Å off the site. At a charge of −1, it has 5 Bi at 2.76 to 3.15 Å and 7 O at 2.80 to 3.30 Å, where O had 3 Bi at 2.23 Å and 6 O at 2.81 to 3.12 Å, and one O atom has moved 1.0 Å off its site.", "At a charge of −1 the extra electrons spread widely from each of the search's usual starting structures that settled in PBEsol, whose conduction band lies too low. So three distorted starting structures were relaxed again at a k-point where that band lies 0.62 eV higher. The lowest structure that kept those electrons localised was relaxed in r²SCAN at the usual k-point, and kept them there too.", "The level (+1/−1) lies so near the conduction-band bottom that the charge −1 may not be stable. In such a compound of Bi and Ti, HSE06's gap may be too wide as well as too narrow, and the levels' depths err with it.", "The remaining notes are on the crystal's structure and ground state.", "The ground state's band edges weren't searched for again with spin–orbit coupling, so its gap with that may be too wide.", "Without spin–orbit coupling, a wide gap in r²SCAN of an oxide of Bi is typically within about 10% of the measured edge of absorption."]}, "run_times": {"this_property": ["Our DFT code, r²SCAN single point (33 atoms, 5×5×5 k-mesh): 18 s on 16 vCPUs (AMD EPYC).", "Our DFT code, HSE06 single point with band energies (33 atoms, 3×3×3 k-mesh, bands at 2 k-points): 2.4 min on 16 vCPUs (AMD EPYC).", "Our DFT code, r²SCAN single point with band energies (33 atoms, 32 k-points, bands at 4 k-points): 29 s on 4 vCPUs (AMD EPYC).", "Our DFT code, r²SCAN DFPT Γ-point phonons, permittivity and Born charges with their ground state (33 atoms, 3×3×3 k-mesh, further k-points of its own for the field's response): 3.2 min on 16 vCPUs (AMD EPYC).", "pydefect, finite-size charge corrections, 17 runs: 2 to 4 s each on 4 vCPUs, summing to 41 s.", "Its runs, timed or not, include those on the perfect crystal, and the semilocal search for the defect's structures."]}}